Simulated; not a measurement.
{"formula": "Pd7CuAu4", "space_group": "P-1", "property": "Bader charges", "method": {"name": "r²SCAN, with Bader's analysis of the density", "program": "our DFT code", "known_error": "In our tests on over 100 crystals, our DFT code's and VASP's mean charges of an element differed by 0.01 e in the median, and by about 0.3 e at most, in perchlorates, where our DFT code's match a calculation with all the electrons."}, "notes": ["A Bader charge is not an oxidation state: in a salt it's usually smaller, and in an alloy it also counts how the atoms share the space.", "Our own script averages the atoms' charges, and gives any maximum of the density on a bond between two like atoms of a non-metal or metalloid to those atoms.", "Electrons between the atoms, as in an electride, count as an atom's unless the density has a maximum there.", "The values leave out spin–orbit coupling."], "caution": "The crystal's structure or ground state is in some doubt; see the notes after the results.", "structure": {"cell": {"a": 4.862, "b": 5.598, "c": 7.387, "alpha": 100.45, "beta": 108.94, "gamma": 90.32}, "sites": [["Pd", "1a", 0, 0, 0], ["Pd", "2i", 0.1656, 0.4176, 0.6729], ["Pd", "2i", 0.3282, 0.829, 0.326], ["Pd", "2i", 0.499, 0.7445, 0.0013], ["Cu", "1c", 0, 0.5, 0], ["Au", "2i", 0.1719, 0.9186, 0.6685], ["Au", "2i", 0.3276, 0.3364, 0.3275]], "relaxed_in": "r²SCAN", "starting_structure": "a calculated one from the Alexandria database"}, "values": {"mean_charges_e": {"Pd": 0.02, "Cu": 0.34, "Au": -0.12}, "mean_basin_volumes_Å3": {"Pd": 15.2, "Cu": 11.7, "Au": 17.1}}, "ground_state": {"method": "r²SCAN", "program": "our DFT code", "energy_above_hull_meV_per_atom": 18, "magnetic_order": "ferromagnetic", "kind_of_order_is_decided_in_this_method": false}, "notes_on_the_results": {"notes": ["The remaining notes are on the crystal's structure and ground state.", "The magnetic order is undecided, since the lowest states are too close to rank with confidence. DFT often gives a metal weak moments that the real one lacks, so this one's may not be real.", "The moments vanish in a run with spin–orbit coupling, so the magnetic order that is given may exist only without it."]}, "run_times": {"this_property": ["Our DFT code, r²SCAN single point with Bader charges (12 atoms, 540 k-points, spin-polarised): 4.7 min on 16 vCPUs (Intel Xeon)."]}}